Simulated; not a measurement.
{"formula": "TiMn2As4", "space_group": "C2/m", "property": "magnetic ground state among collinear orders", "method": {"name": "r²SCAN", "program": "dft", "known_error": "On metals of V to Ni other than oxides and halides in our tests, it told rightly whether a magnet has a net moment or is an antiferromagnet in 82 of 96, made strong magnets' net moments 14% too large on average, and gave moments to 13 of 22 that have no magnetic order. Its competing phases and elements may have used any of our builds. Put on one zero, their energies agreed within 0.13 meV per atom in nine of ten, but about one magnetic run in fifty ended in another state."}, "notes": ["The moments are spins alone, and a site's is that within a sphere whose radius is about 0.4 of its atom's shortest bond.", "A label such as As1 counts that element's sites, in the structure's order.", "Plain r²SCAN's moments in the antiferromagnetic metals that we tested were about right where the measured ones are large, but 1 to 2 μB too high where those are about 2 μB or less. Plain r²SCAN also gives moments, small or large, to many metals that have no magnetic order."], "caution": "Some of these results are doubtful; see the notes after them.", "values": {"magnetic_order": "antiferromagnetic", "kind_of_order_is_decided_in_this_method": true, "net_moment_μB_per_formula_unit": 0.0, "site_moments_μB": {"Ti": [0.07, -0.07], "Mn": [3.18, -3.18], "As1": [0.17, -0.17]}, "list_of_orders": [{"order": "the ground state's order (spins opposed in all of the Mn–Mn pairs at 3.22 Å, none at 3.95 Å and none at 5.90 Å)", "energy_meV_per_magnetic_atom": -99}, {"order": "spins opposed in all of the Mn–Mn pairs at 3.22 Å, none at 3.95 Å and all at 5.90 Å", "energy_meV_per_magnetic_atom": -75}, {"order": "spins opposed in all of the Mn–Mn pairs at 3.22 Å, all at 3.95 Å and all at 5.90 Å", "energy_meV_per_magnetic_atom": -45}, {"order": "spins opposed in half of the Mn–Mn pairs at 3.22 Å, half at 3.95 Å and none at 5.90 Å", "energy_meV_per_magnetic_atom": -2.3}, {"order": "parallel spins", "energy_meV_per_magnetic_atom": 0}]}, "structure": {"cell": {"a": 12.918, "b": 3.548, "c": 6.216, "beta": 114.17}, "sites": [["Ti", "2a", 0, 0, 0], ["Mn", "4i", 0.2476, 0, 0.2823], ["As", "4i", 0.1527, 0, 0.8328], ["As", "4i", 0.389, 0, 0.6941]], "relaxed_in": "r²SCAN", "starting_structure": "a calculated one from the Alexandria database"}, "ground_state": {"method": "r²SCAN", "program": "dft", "energy_above_hull_meV_per_atom": 99}, "notes_on_the_results": {"notes": ["By their coarse meshes of k-points, the list's energies can be several meV off.", "Spins are opposed in all of the Mn–Mn pairs at 3.22 Å and in none at 3.55 Å. The spins form (001) layers 2.5 to 3.2 Å apart, two up and two down.", "This is the lowest state found from 20 collinear starts. The list's distances and energies, per Mn, are from rougher runs with fewer k-points, on one structure close to the final one. With the two compared states relaxed and with the full k-points, this state lies 18.1 meV per Mn below parallel spins. The list leaves out further states, from +47 up."]}}